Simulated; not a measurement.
{"material": "In₀.₀₆₂₅Al₀.₉₃₇₅P₀.₉₃₇₅Sb₀.₀₆₂₅/Ge on Ge(110)", "family": "junctions between semiconductors of different families", "design": {"substrate": "Ge", "face": "110", "first": "In0.0625Al0.9375P0.9375Sb0.0625", "second": "Ge"}, "junction": "In₀.₀₆₂₅Al₀.₉₃₇₅P₀.₉₃₇₅Sb₀.₀₆₂₅/Ge on Ge(110)", "substrate": "Ge", "face": "110", "method": "VASP. Each layer is strained to the substrate's lattice and relaxed in r²SCAN+rVV10. Its band edges are HSE06's, plus the shift that spin–orbit coupling gives the valence edge in r²SCAN. A superlattice of the two, relaxed in r²SCAN, lines them up. An alloy's conduction edge is the centre of its lowest unfolded valley. Its valence edge comes from the centre of its cell's three top levels, split again by the standard three-band formula, with its parents' calculated splitting under this strain and the cell's own strength of spin–orbit coupling.", "check_against_measurements": {"summary": "Against 14 measured junctions between families, the barrier for holes missed by 0.38 eV on average and by up to 0.75. Ten have germanium or its tin alloy as one side, six of them from one laboratory, and all ten steps came out too large in size. Only two join a III–V to a II–VI, and both came out about 0.2 eV too small. The other two, with silicon and copper chloride, came out 0.6 eV too small, and silicon-rich layers were left out of these rules after that was seen. Ten were measured on (001), where the offset depends on the interface's make-up, and all were calculated on (110). Barriers for electrons missed by 0.34 on average, their changes were no better than predicting none, and the gaps weren't scored.", "properties": {"barrier for holes": {"bar": "missed, with values 0.38 eV off on average against a bar of 0.34, though its error in a change is 0.17 where predicting no change has 0.49", "least_change_taken_as_resolved": "0.65 eV"}}, "failed": {"barrier for electrons": "an error in a change of 0.34 eV, against a bar of 0.17 and 0.33 for predicting no change"}}, "limits": "The atoms are at rest and the interfaces abrupt. Each layer is taken as coherent and uniform, whether or not it could be grown so. This method's gaps are mostly too small, by up to about 0.3 eV in cubic III–V compounds, 0.5 in cubic II–VI ones and 0.9 in ZnO, so it can close a narrow gap that is really open. Real interfaces between families mix and dope each other, which is left out. Against the centre of the top levels in cells of 256 atoms, in r²SCAN without spin–orbit coupling, an alloy's valence edge was mostly within 0.04 eV, but up to 0.12 too low in alloys of very unlike anions, whose highest, partly localised level lay up to 0.18 above it. The small cell also mixes the valleys, so the conduction edge can lie 0.3 eV above the cell's lowest level, and is then uncertain by about 0.1.", "definition": "A barrier is the step in energy that a carrier meets in passing from the first layer into the second, as the mean of the superlattice's two interfaces. For electrons it is the second layer's conduction edge less the first's, and for holes the first layer's valence edge less the second's.", "barriers_eV": {"HSE06": {"electrons": 0.173, "holes": -1.259}, "HSE06 with spin–orbit coupling": {"electrons": 0.173, "holes": -1.323}}, "alignment_as_calculated": "of type II, with electrons in the first layer and holes in the second, whose edges lie 0.54 eV apart (within the method's error of touching), though its smaller barrier is near enough to zero for the method's error to change the type", "first_layer": {"material": "In0.0625Al0.9375P0.9375Sb0.0625", "cell": "one special quasirandom structure of 32 atoms", "unstrained_a_by_Vegards_law_A": 5.533, "mean_strain_in_plane_percent": 2.11, "strain_along_growth_axis_percent": -1.25, "mean_tensile_stress_in_plane_GPa": 3.8, "mean_bond_lengths_A": {"Al–P": 2.4, "Al–Sb": 2.597, "In–P": 2.546}, "band_gap_eV": {"HSE06": 1.898, "HSE06 with spin–orbit coupling": 1.867}, "HSE06_valleys_above_conduction_edge_eV": {"X": [0.0, 0.0, 0.0], "Δ": [0.13, 0.13, 0.13], "L": [0.83, 0.83, 1.1, 1.1], "Γ": [1.16]}, "splitting_of_top_two_valence_bands_from_its_parents_under_this_strain_eV": 0.201, "small_cells_own_highest_level_above_the_valence_edge_eV": 0.087, "structure_before_relaxing": {"cell_A": [[7.99, 0.0, 0.0], [0.0, 11.3, 0.0], [0.0, 0.0, 7.727]], "symbols": ["In", "P", "Al", "Sb", "Al", "P", "Al", "P", "Al", "P", "Al", "P", "Al", "P", "Al", "P", "Al", "P", "Al", "P", "Al", "P", "Al", "P", "Al", "P", "Al", "P", "Al", "P", "Al", "P"], "positions_A": [[0.0, 0.0, 0.966], [0.0, 1.412, 2.898], [1.998, 2.825, 2.898], [1.998, 4.238, 0.966], [0.0, 0.0, 4.83], [0.0, 1.412, 6.761], [1.998, 2.825, 6.761], [1.998, 4.238, 4.83], [0.0, 5.65, 0.966], [0.0, 7.062, 2.898], [1.998, 8.475, 2.898], [1.998, 9.888, 0.966], [0.0, 5.65, 4.83], [0.0, 7.062, 6.761], [1.998, 8.475, 6.761], [1.998, 9.888, 4.83], [3.995, 0.0, 0.966], [3.995, 1.412, 2.898], [5.993, 2.825, 2.898], [5.993, 4.238, 0.966], [3.995, 0.0, 4.83], [3.995, 1.412, 6.761], [5.993, 2.825, 6.761], [5.993, 4.238, 4.83], [3.995, 5.65, 0.966], [3.995, 7.062, 2.898], [5.993, 8.475, 2.898], [5.993, 9.888, 0.966], [3.995, 5.65, 4.83], [3.995, 7.062, 6.761], [5.993, 8.475, 6.761], [5.993, 9.888, 4.83]]}, "structure_after_relaxing": {"cell_A": [[7.99, 0.0, 0.0], [0.0, 11.3, 0.0], [0.0, 0.0, 7.727]], "symbols": ["In", "P", "Al", "Sb", "Al", "P", "Al", "P", "Al", "P", "Al", "P", "Al", "P", "Al", "P", "Al", "P", "Al", "P", "Al", "P", "Al", "P", "Al", "P", "Al", "P", "Al", "P", "Al", "P"], "positions_A": [[0.003, -0.029, 0.966], [-0.026, 1.47, 3.012], [2.013, 2.717, 3.043], [1.996, 4.257, 0.966], [-0.023, -0.037, 4.83], [-0.026, 1.47, 6.647], [2.013, 2.717, 6.616], [2.008, 4.269, 4.83], [-0.137, 5.758, 0.966], [-0.023, 7.114, 2.925], [2.013, 8.447, 2.916], [2.099, 9.811, 0.966], [-0.006, 5.643, 4.83], [-0.023, 7.114, 6.734], [2.013, 8.447, 6.744], [1.996, 9.899, 4.83], [3.998, -0.024, 0.966], [4.021, 1.385, 2.918], [5.979, 2.839, 2.919], [5.991, 4.252, 0.966], [4.016, -0.044, 4.83], [4.021, 1.385, 6.741], [5.979, 2.839, 6.74], [5.983, 4.272, 4.83], [4.13, 5.754, 0.966], [4.018, 7.09, 2.937], [5.977, 8.473, 2.936], [5.895, 9.812, 0.966], [4.001, 5.634, 4.83], [4.018, 7.09, 6.722], [5.977, 8.473, 6.723], [5.994, 9.903, 4.83]]}}, "second_layer": {"material": "Ge", "cell": "four atoms", "unstrained_a_by_Vegards_law_A": 5.65, "mean_strain_in_plane_percent": 0.0, "strain_along_growth_axis_percent": -0.0, "mean_tensile_stress_in_plane_GPa": -0.1, "mean_bond_lengths_A": {"Ge–Ge": 2.447}, "band_gap_eV": {"HSE06": 0.812, "HSE06 with spin–orbit coupling": 0.716}, "HSE06_valleys_above_conduction_edge_eV": {"L": [-0.0, -0.0, 0.0, 0.0], "Γ": [0.09], "Δ": [0.24, 0.24, 0.24], "X": [0.44, 0.44, 0.44]}, "r2SCAN_splitting_of_top_two_valence_bands_eV": 0.0, "structure_before_relaxing": {"cell_A": [[3.995, 0.0, 0.0], [0.0, 5.65, 0.0], [0.0, 0.0, 3.995]], "symbols": ["Ge", "Ge", "Ge", "Ge"], "positions_A": [[0.0, 0.0, 0.999], [0.0, 1.412, 2.996], [1.998, 2.825, 2.996], [1.998, 4.238, 0.999]]}, "structure_after_relaxing": {"cell_A": [[3.995, 0.0, 0.0], [0.0, 5.65, 0.0], [0.0, 0.0, 3.995]], "symbols": ["Ge", "Ge", "Ge", "Ge"], "positions_A": [[0.0, 0.0, 0.999], [0.0, 1.412, 2.996], [1.998, 2.825, 2.996], [1.998, 4.238, 0.999]]}}, "superlattice_before_relaxing": {"cell_A": [[7.99, 0.0, 0.0], [0.0, 11.3, 0.0], [0.0, 0.0, 31.435]], "symbols": ["In", "P", "Al", "Sb", "Al", "P", "Al", "P", "Al", "P", "Al", "P", "Al", "P", "Al", "P", "Al", "P", "Al", "P", "Al", "P", "Al", "P", "Al", "P", "Al", "P", "Al", "P", "Al", "P", "In", "P", "Al", "Sb", "Al", "P", "Al", "P", "Al", "P", "Al", "P", "Al", "P", "Al", "P", "Al", "P", "Al", "P", "Al", "P", "Al", "P", "Al", "P", "Al", "P", "Al", "P", "Al", "P", "Ge", "Ge", "Ge", "Ge", "Ge", "Ge", "Ge", "Ge", "Ge", "Ge", "Ge", "Ge", "Ge", "Ge", "Ge", "Ge", "Ge", "Ge", "Ge", "Ge", "Ge", "Ge", "Ge", "Ge", "Ge", "Ge", "Ge", "Ge", "Ge", "Ge", "Ge", "Ge", "Ge", "Ge", "Ge", "Ge", "Ge", "Ge", "Ge", "Ge", "Ge", "Ge", "Ge", "Ge", "Ge", "Ge", "Ge", "Ge", "Ge", "Ge", "Ge", "Ge", "Ge", "Ge", "Ge", "Ge", "Ge", "Ge", "Ge", "Ge", "Ge", "Ge", "Ge", "Ge"], "positions_A": [[0.003, 11.271, 0.966], [7.964, 1.47, 3.012], [2.013, 2.717, 3.043], [1.996, 4.257, 0.966], [7.967, 11.263, 4.83], [7.964, 1.47, 6.647], [2.013, 2.717, 6.616], [2.008, 4.269, 4.83], [7.853, 5.758, 0.966], [7.967, 7.114, 2.925], [2.013, 8.447, 2.916], [2.099, 9.811, 0.966], [7.984, 5.643, 4.83], [7.967, 7.114, 6.734], [2.013, 8.447, 6.744], [1.996, 9.899, 4.83], [3.998, 11.276, 0.966], [4.021, 1.385, 2.918], [5.979, 2.839, 2.919], [5.991, 4.252, 0.966], [4.016, 11.256, 4.83], [4.021, 1.385, 6.741], [5.979, 2.839, 6.74], [5.983, 4.272, 4.83], [4.13, 5.754, 0.966], [4.018, 7.09, 2.937], [5.977, 8.473, 2.936], [5.895, 9.812, 0.966], [4.001, 5.634, 4.83], [4.018, 7.09, 6.722], [5.977, 8.473, 6.723], [5.994, 9.903, 4.83], [0.003, 11.271, 8.693], [7.964, 1.47, 10.739], [2.013, 2.717, 10.77], [1.996, 4.257, 8.693], [7.967, 11.263, 12.557], [7.964, 1.47, 14.374], [2.013, 2.717, 14.343], [2.008, 4.269, 12.557], [7.853, 5.758, 8.693], [7.967, 7.114, 10.653], [2.013, 8.447, 10.643], [2.099, 9.811, 8.693], [7.984, 5.643, 12.557], [7.967, 7.114, 14.461], [2.013, 8.447, 14.471], [1.996, 9.899, 12.557], [3.998, 11.276, 8.693], [4.021, 1.385, 10.645], [5.979, 2.839, 10.646], [5.991, 4.252, 8.693], [4.016, 11.256, 12.557], [4.021, 1.385, 14.468], [5.979, 2.839, 14.467], [5.983, 4.272, 12.557], [4.13, 5.754, 8.693], [4.018, 7.09, 10.665], [5.977, 8.473, 10.664], [5.895, 9.812, 8.693], [4.001, 5.634, 12.557], [4.018, 7.09, 14.449], [5.977, 8.473, 14.45], [5.994, 9.903, 12.557], [7.99, 0.0, 16.453], [7.99, 1.412, 18.451], [1.998, 2.825, 18.451], [1.998, 4.238, 16.453], [7.99, 0.0, 20.449], [7.99, 1.412, 22.446], [1.998, 2.825, 22.446], [1.998, 4.238, 20.449], [7.99, 0.0, 24.444], [7.99, 1.412, 26.441], [1.998, 2.825, 26.441], [1.998, 4.238, 24.444], [7.99, 0.0, 28.439], [7.99, 1.412, 30.436], [1.998, 2.825, 30.436], [1.998, 4.238, 28.439], [7.99, 5.65, 16.453], [7.99, 7.062, 18.451], [1.998, 8.475, 18.451], [1.998, 9.888, 16.453], [7.99, 5.65, 20.449], [7.99, 7.062, 22.446], [1.998, 8.475, 22.446], [1.998, 9.888, 20.449], [7.99, 5.65, 24.444], [7.99, 7.062, 26.441], [1.998, 8.475, 26.441], [1.998, 9.888, 24.444], [7.99, 5.65, 28.439], [7.99, 7.062, 30.436], [1.998, 8.475, 30.436], [1.998, 9.888, 28.439], [3.995, 0.0, 16.453], [3.995, 1.412, 18.451], [5.993, 2.825, 18.451], [5.993, 4.238, 16.453], [3.995, 0.0, 20.449], [3.995, 1.412, 22.446], [5.993, 2.825, 22.446], [5.993, 4.238, 20.449], [3.995, 0.0, 24.444], [3.995, 1.412, 26.441], [5.993, 2.825, 26.441], [5.993, 4.238, 24.444], [3.995, 0.0, 28.439], [3.995, 1.412, 30.436], [5.993, 2.825, 30.436], [5.993, 4.238, 28.439], [3.995, 5.65, 16.453], [3.995, 7.062, 18.451], [5.993, 8.475, 18.451], [5.993, 9.888, 16.453], [3.995, 5.65, 20.449], [3.995, 7.062, 22.446], [5.993, 8.475, 22.446], [5.993, 9.888, 20.449], [3.995, 5.65, 24.444], [3.995, 7.062, 26.441], [5.993, 8.475, 26.441], [5.993, 9.888, 24.444], [3.995, 5.65, 28.439], [3.995, 7.062, 30.436], [5.993, 8.475, 30.436], [5.993, 9.888, 28.439]]}, "superlattice_after_relaxing": {"cell_A": [[7.99, 0.0, 0.0], [0.0, 11.3, 0.0], [0.0, 0.0, 31.435]], "symbols": ["In", "P", "Al", "Sb", "Al", "P", "Al", "P", "Al", "P", "Al", "P", "Al", "P", "Al", "P", "Al", "P", "Al", "P", "Al", "P", "Al", "P", "Al", "P", "Al", "P", "Al", "P", "Al", "P", "In", "P", "Al", "Sb", "Al", "P", "Al", "P", "Al", "P", "Al", "P", "Al", "P", "Al", "P", "Al", "P", "Al", "P", "Al", "P", "Al", "P", "Al", "P", "Al", "P", "Al", "P", "Al", "P", "Ge", "Ge", "Ge", "Ge", "Ge", "Ge", "Ge", "Ge", "Ge", "Ge", "Ge", "Ge", "Ge", "Ge", "Ge", "Ge", "Ge", "Ge", "Ge", "Ge", "Ge", "Ge", "Ge", "Ge", "Ge", "Ge", "Ge", "Ge", "Ge", "Ge", "Ge", "Ge", "Ge", "Ge", "Ge", "Ge", "Ge", "Ge", "Ge", "Ge", "Ge", "Ge", "Ge", "Ge", "Ge", "Ge", "Ge", "Ge", "Ge", "Ge", "Ge", "Ge", "Ge", "Ge", "Ge", "Ge", "Ge", "Ge", "Ge", "Ge", "Ge", "Ge", "Ge", "Ge"], "positions_A": [[0.004, 11.231, 0.972], [7.966, 1.37, 3.068], [2.009, 2.605, 3.059], [1.995, 4.198, 0.995], [7.969, 11.164, 4.874], [7.965, 1.372, 6.693], [2.011, 2.623, 6.64], [2.008, 4.172, 4.843], [7.834, 5.679, 1.042], [7.969, 7.017, 2.999], [2.011, 8.337, 2.951], [2.087, 9.748, 1.034], [7.983, 5.542, 4.881], [7.968, 7.019, 6.771], [2.013, 8.35, 6.761], [1.996, 9.803, 4.853], [3.996, 11.192, 1.036], [4.019, 1.29, 2.985], [5.982, 2.718, 2.965], [5.992, 4.165, 1.04], [4.013, 11.157, 4.878], [4.019, 1.294, 6.777], [5.98, 2.74, 6.76], [5.983, 4.176, 4.856], [4.149, 5.675, 1.037], [4.016, 6.995, 3.007], [5.979, 8.365, 2.963], [5.906, 9.754, 1.017], [4.001, 5.534, 4.88], [4.017, 6.994, 6.763], [5.977, 8.376, 6.742], [5.993, 9.809, 4.849], [0.004, 11.179, 8.744], [7.961, 1.379, 10.799], [2.013, 2.615, 10.811], [1.994, 4.158, 8.728], [7.979, 11.16, 12.611], [7.992, 1.352, 14.471], [1.997, 2.724, 14.479], [2.003, 4.168, 12.596], [7.852, 5.662, 8.72], [7.965, 7.026, 10.668], [2.015, 8.346, 10.631], [2.099, 9.72, 8.698], [7.987, 5.528, 12.547], [7.993, 7.001, 14.434], [1.996, 8.377, 14.427], [1.996, 9.807, 12.516], [3.997, 11.182, 8.718], [4.023, 1.292, 10.666], [5.978, 2.743, 10.645], [5.992, 4.157, 8.701], [4.005, 11.158, 12.569], [3.993, 1.354, 14.438], [5.993, 2.721, 14.434], [5.987, 4.171, 12.537], [4.13, 5.655, 8.726], [4.02, 6.995, 10.692], [5.976, 8.385, 10.669], [5.894, 9.723, 8.705], [3.997, 5.524, 12.575], [3.992, 7.009, 14.447], [5.994, 8.363, 14.447], [5.993, 9.809, 12.56], [7.989, 0.046, 16.451], [7.99, 1.527, 18.409], [1.998, 2.947, 18.438], [1.998, 4.268, 16.394], [7.989, 0.103, 20.402], [7.989, 1.515, 22.4], [1.998, 2.925, 22.417], [1.998, 4.341, 20.433], [7.989, 0.104, 24.394], [7.996, 1.518, 26.382], [1.996, 2.943, 26.392], [1.998, 4.344, 24.401], [7.98, 0.107, 28.368], [7.97, 1.5, 30.352], [2.026, 2.801, 30.25], [2.006, 4.358, 28.381], [7.99, 5.696, 16.429], [7.99, 7.175, 18.398], [1.998, 8.596, 18.425], [1.996, 9.916, 16.368], [7.99, 5.756, 20.404], [7.989, 7.168, 22.411], [1.998, 8.58, 22.437], [1.997, 9.989, 20.434], [7.992, 5.755, 24.414], [7.996, 7.157, 26.423], [1.995, 8.586, 26.457], [1.997, 9.991, 24.443], [7.992, 5.777, 28.447], [7.957, 7.135, 30.491], [2.016, 8.504, 30.449], [2.002, 9.998, 28.474], [3.996, 0.046, 16.43], [3.995, 1.524, 18.399], [5.992, 2.947, 18.426], [5.991, 4.266, 16.368], [3.996, 0.103, 20.402], [3.996, 1.512, 22.409], [5.992, 2.93, 22.435], [5.992, 4.34, 20.434], [3.997, 0.105, 24.416], [3.99, 1.523, 26.412], [5.995, 2.93, 26.448], [5.993, 4.341, 24.441], [4.007, 0.116, 28.41], [4.015, 1.4, 30.483], [5.966, 2.911, 30.429], [5.986, 4.366, 28.447], [3.994, 5.698, 16.435], [3.995, 7.175, 18.402], [5.992, 8.595, 18.428], [5.994, 9.914, 16.375], [3.995, 5.755, 20.404], [3.997, 7.167, 22.407], [5.992, 8.581, 22.43], [5.993, 9.989, 20.432], [3.994, 5.757, 24.408], [3.991, 7.17, 26.407], [5.996, 8.566, 26.43], [5.994, 9.988, 24.433], [3.996, 5.779, 28.411], [4.03, 7.102, 30.462], [5.976, 8.566, 30.39], [5.989, 10.005, 28.41]]}, "run_times": ["r²SCAN+rVV10 relaxation of a strained layer in VASP, 2 runs (4 to 32 atoms): 65 to 1,277 s each on 16 vCPUs (Intel Xeon).", "r²SCAN and HSE06 levels of a strained layer in VASP, 2 runs (4 to 32 atoms): 246 to 720 s each on 16 vCPUs (AMD EPYC, Intel Xeon).", "r²SCAN levels of a strained layer, without and with spin–orbit coupling, in VASP, 2 runs (4 to 32 atoms): 62 to 315 s each on 16 vCPUs (Intel Xeon).", "r²SCAN relaxation of the superlattice in VASP (128 atoms): 2,766 s on 60 vCPUs (AMD EPYC)."]}